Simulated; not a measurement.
{"formula": "PaC2", "space_group": "I4/mmm", "property": "Bader charges", "method": {"name": "r²SCAN, with Bader's analysis of the density", "program": "our DFT code", "known_error": "In our tests on over 100 crystals, our DFT code's and VASP's mean charges of an element differed by 0.01 e in the median, and by about 0.3 e at most, in perchlorates, where our DFT code's match a calculation with all the electrons."}, "notes": ["A Bader charge is not an oxidation state: in a salt it's usually smaller, and in an alloy it also counts how the atoms share the space.", "Our own script averages the atoms' charges, and gives any maximum of the density on a bond between two like atoms of a non-metal or metalloid to those atoms.", "Electrons between the atoms, as in an electride, count as an atom's unless the density has a maximum there.", "The values leave out spin–orbit coupling.", "The remaining notes are on the crystal's structure and ground state.", "A real form can lie above another if it is made at high pressure or temperature. DFT can also misrank two forms, as r²SCAN puts rutile above anatase, and hcp Co above bcc.", "Few compounds of Pa have been made, so a missing competing phase is likelier than usual.", "DFT can miss strong correlation in the 5f bands of protactinium, so the real states at the Fermi level may be quite different."], "caution": "The crystal's structure or ground state is in some doubt; see the notes after the results.", "structure": {"cell": {"a": 3.623, "c": 6.096}, "sites": [["Pa", "2a", 0, 0, 0], ["C", "4e", 0, 0, 0.3884]], "relaxed_in": "r²SCAN", "starting_structure": "a calculated one from the Materials Project"}, "values": {"mean_charges_e": {"Pa": 2.19, "C": -1.09}, "mean_basin_volumes_Å3": {"Pa": 17.4, "C": 11.3}}, "ground_state": {"method": "r²SCAN", "program": "our DFT code", "energy_above_hull_meV_per_atom": 17, "magnetic_order": "none"}, "notes_on_the_results": {"notes": ["The remaining notes are on the crystal's structure and ground state.", "The crystal lies 17 meV per atom above another structure of this formula, one built by analogy with a form of ThC₂, in space group C2/c."]}, "run_times": {"this_property": ["Our DFT code, r²SCAN single point with Bader charges (3 atoms, 5,488 k-points): 17 s on 4 vCPUs (AMD EPYC)."]}}